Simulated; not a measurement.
{"formula": "Ca2Ru3O8", "space_group": "C2/m", "property": "surface energy and band edges", "of": {"face": "(1 0 0)", "termination": "Ca, with 2 O at 1.19 Å beneath it as cut"}, "method": {"name": "r²SCAN on a slab", "program": "dft", "known_error": "Magnets with a gap are untested, and on ten faces of other crystals ionisation energies were on average 0.8 eV too low in r²SCAN and 0.4 eV off in HSE06, and up to 1.7 and 1.1 too low."}, "notes": ["Those differ slightly, which adds to the error of any difference between the runs, and can by itself fail a check.", "The slab was started in the crystal's magnetic order, and no other was tried at the face.", "The moments are sizes, for each element's outermost atoms, however deep those lie. Each is within a sphere whose radius is about 0.4 of its atom's shortest bond, so a change in that bond at the face changes the value by that alone.", "The cut breaks 18.8 Ca–O (2.37 to 2.43 Å) bonds per nm², for the two new faces together.", "The slab's atoms weren't shaken in DFT, so any distortion that orders the orbitals at the face may have been missed. In our tests with a U on six faces whose ions have a choice of orbitals, shaking lowered two surface energies, by 12 and 23%.", "The slab is bare and stoichiometric. A learned potential (PET-OMat) chose its cut and starting positions, from which r²SCAN relaxed it, with its middle held. A reconstruction may have been missed.", "The remaining notes are on the crystal's structure and ground state.", "r²SCAN can choose the wrong magnetic order, or give one to a crystal that really has none."], "caution": "Some of these results are doubtful; see the notes after them.", "values": {"surface_energy_J_per_m2": 1.09, "ionisation_energy_eV": 2.88, "electron_affinity_eV": 2.51, "gap_at_face_eV": 0.37, "tensile_surface_stress_averaged_over_directions_N_per_m": 0.9, "outer_atoms_move_out_from_slab_middle_A": {"Ca": -0.57}, "moment_within_spheres_of_topmost_atoms_μB": {"Ru": {"least": 0.5, "greatest": 1.06}}, "their_moment_within_spheres_in_the_crystal_μB": {"Ru": 1.13}}, "structure": {"cell": {"a": 11.111, "b": 6.291, "c": 5.068, "beta": 110.21}, "sites": [["Ca", "4i", 0.2776, 0, 0.8402], ["Ru", "2a", 0, 0, 0], ["Ru", "4h", 0, 0.258, 0.5], ["O", "4i", 0.0982, 0, 0.4168], ["O", "4i", 0.4014, 0, 0.5588], ["O", "8j", 0.1086, 0.2183, 0.9]], "relaxed_in": "r²SCAN", "starting_structure": "a calculated one from the Open Quantum Materials Database", "slab": {"atoms": 78, "thickness_A": 15.6, "surface_cell": {"a": 5.07, "b": 12.58, "gamma": 90.0}}}, "ground_state": {"method": "r²SCAN", "program": "dft", "energy_above_hull_meV_per_atom": 35, "magnetic_order": "antiferromagnetic"}, "notes_on_the_results": {"notes": ["A calculation of the band edges in HSE06 failed.", "The surface stress isn't converged with thickness: a thinner slab gives -0.7 N/m.", "The remaining notes are on the crystal's structure and ground state.", "The crystal's relaxation began in space group P1 with 13 atoms in the primitive cell, and ended within 0.03 Å of the higher symmetry of space group C2/m.", "Without a U, the gap in r²SCAN of a compound with moments on an open d shell can be several times too narrow.", "The ground state leaves out spin–orbit coupling, which is strong on Ru, and can change or remove the moments, and with them the order and any gap."]}, "run_times": {"this_property": ["The learned potential PET-OMat, first guess at the structure, which DFT may not use (26 atoms): 21 s on 4 vCPUs (AMD EPYC).", "The learned potential PET-OMat, screening and relaxations of candidate slabs, 6 runs: from 9 s (at most 96 atoms) to 12 min (at most 200 atoms, 9 faces) on 16 vCPUs (AMD EPYC), summing to 23 min.", "r²SCAN relaxation in a fixed cell, 7 runs (spin-polarised, cell with vacuum): from 64 s (52 atoms, 10 k-points, 9 steps) to 15 min (156 atoms, 6 k-points, 14 steps) on 16 vCPUs (AMD EPYC), summing to 27 min.", "r²SCAN single point, 11 runs (spin-polarised): from 21 s (26 atoms, 120 k-points) to 6.8 min (156 atoms, 12 k-points, cell with vacuum) on 16 vCPUs (AMD EPYC), summing to 17 min.", "r²SCAN single point with band energies, 5 runs (spin-polarised): from 11 s (26 atoms, 24 k-points, bands at 1 k-point) to 10 min (156 atoms, 12 k-points, bands at 14 k-points, cell with vacuum) on 16 vCPUs (AMD EPYC), summing to 18 min.", "HSE06 single point with band energies (26 atoms, 24 k-points, bands at 5 k-points, spin-polarised): 79 s on 16 vCPUs (AMD EPYC).", "HSE06 single point, unfinished (52 atoms, 8 k-points, spin-polarised, cell with vacuum): 7.5 h on 16 vCPUs (AMD EPYC).", "HSE06 single point (26 atoms, 12 k-points, spin-polarised, cell with vacuum): 14 min on 16 vCPUs (AMD EPYC).", "r²SCAN single point (104 atoms, 4 k-points, spin-polarised, cell with vacuum): 5.7 min on 16 vCPUs (AMD EPYC).", "HSE06 single point, out of memory (104 atoms, 4 k-points, spin-polarised, cell with vacuum): 54 s on 16 vCPUs (AMD EPYC).", "Together these used 149 vCPU-hours.", "These runs were for 3 cuts of its faces together."]}}